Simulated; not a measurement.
{"formula": "GeTe", "space_group": "R3m", "property": "phonon spectrum", "method": {"name": "harmonic phonons by finite displacements in r²SCAN+rVV10", "program": "The DFT code for the forces and phonopy 4.13 for the dynamical matrices, with our own scripts for the force constants, their interpolation and the sums", "known_error": "In our tests of r²SCAN on insulators without moments, the highest optical frequency at Γ, without any longitudinal shift, was typically 1.3% from the measured one (91 crystals) and the entropy at 298 K 1.2% (62), with nine in ten within about 6 and 4%, but one soft polar mode was 30% too low. Those tests had phonopy's usual interpolation, and not this one, which hasn't been tested against measurement. It's least sure for the softest sound waves, which it can make too stiff or too soft, and so for the displacements, above all in layers, chains or molecules."}, "notes": ["The force constants are from frozen waves at 8 distinct wavevectors, on a superlattice that is at least 12 Å across.", "The LO–TO splitting is from Born charges and ε∞ found by perturbation theory with r²SCAN.", "The optical frequencies at Γ are without the shift of the longitudinal modes.", "The sums over the modes are given whether or not the crystal survives to each temperature, and leave out anharmonicity and thermal expansion.", "An instability between the calculated wavevectors could be missed, as could a weak one to a uniform strain.", "The Debye temperature is that of a Debye spectrum with the same mean frequency, and can lie far from the usual one, which rests on the sound waves.", "Wavevectors q are in the reciprocal axes of the conventional cell.", "The values leave out spin–orbit coupling.", "The remaining notes are on the crystal's structure and ground state.", "A real form can lie above another if it is made at high pressure or temperature. DFT can also misrank two forms, as r²SCAN puts rutile above anatase, and hcp Co above bcc.", "Without spin–orbit coupling, a narrow gap in r²SCAN+rVV10 of a compound of Sb, Te, Hg or Tl can be too wide as well as too narrow."], "caution": "The crystal's structure or ground state is in some doubt; see the notes after the results.", "structure": {"cell": {"a": 4.172, "c": 10.811}, "sites": [["Ge", "3a", 0, 0, 0], ["Te", "3a", 0, 0, 0.4677]], "relaxed_in": "r²SCAN+rVV10", "starting_structure": "a calculated one from the Materials Project"}, "values": {"has_imaginary_modes": false, "highest_frequency_cm-1": 186, "optical_frequencies_at_gamma_cm-1": [97, 97, 149], "highest_longitudinal_frequency_at_gamma_cm-1": 168, "frequencies_at_zone_boundary_cm-1": {"q = (0, 1/2, 1)": [56, 60, 80, 102, 119, 139], "q = (0, 0, 3/2)": [65, 65, 86, 150, 150, 186], "q = (1/2, 0, 1/2)": [79, 90, 98, 141, 142, 180]}, "dispersion_cm-1": {"(ζ, 0, 0)": {"ζ = 0": [0, 0, 0, 97, 149, 156], "ζ = 3/8*": [66, 70, 96, 124, 141, 167], "ζ = 3/4": [55, 68, 87, 128, 141, 173], "ζ = 9/8*": [47, 56, 76, 134, 142, 175], "ζ = 3/2": [56, 60, 80, 102, 119, 139]}, "(ζ, ζ, 0)": {"ζ = 0": [0, 0, 0, 97, 149, 156], "ζ = 1/6*": [46, 68, 84, 118, 143, 165], "ζ = 1/4": [61, 86, 94, 124, 141, 164], "ζ = 1/3*": [71, 85, 88, 122, 135, 151], "ζ = 1/2": [56, 60, 80, 102, 119, 139]}, "(0, 0, ζ)": {"ζ = 0": [0, 0, 0, 97, 97, 168], "ζ = 3/8*": [18, 18, 34, 107, 107, 169], "ζ = 3/4*": [39, 39, 62, 127, 127, 175], "ζ = 9/8*": [57, 57, 80, 144, 144, 183], "ζ = 3/2": [65, 65, 86, 150, 150, 186]}}, "density_of_states": {"bin_width_cm-1": 10, "percent_of_modes": [0, 0, 1, 1, 3, 6, 11, 12, 11, 4, 1, 5, 10, 13, 7, 4, 6, 3, 0]}, "mean_frequency_cm-1": 105, "mean_frequency_by_element_cm-1": {"Ge": 114, "Te": 96}, "debye_temperature_of_the_mean_frequency_K": 202, "widest_gap_cm-1": 0, "zero_point_energy_meV_per_atom": 19.5, "vibrational_free_energy_meV_per_atom": {"50 K": 18, "100 K": 11, "200 K": -17, "298 K": -57, "600 K": -225, "1000 K": -508}, "vibrational_entropy_J_per_K_mol_atoms": {"50 K": 7.3, "100 K": 19.1, "200 K": 34.5, "298 K": 44.1, "600 K": 61.3, "1000 K": 74.0}, "isochoric_heat_capacity_J_per_K_mol_atoms": {"50 K": 12.8, "100 K": 20.4, "200 K": 23.7, "298 K": 24.3, "600 K": 24.8, "1000 K": 24.9}, "isochoric_specific_heat_at_298_K_J_per_g_K": 0.243, "mean_on_site_force_constant_N_per_m": {"Ge": 62, "Te": 79}, "rms_displacement_along_one_axis_at_298_K_Å": {"Ge": 0.116, "Te": 0.103}, "rms_displacement_along_one_axis_at_0_K_Å": {"Ge": 0.049, "Te": 0.04}, "rms_displacement_by_axis_at_298_K_Å": {"Ge": {"c": 0.112, "perpendicular to c": 0.118}, "Te": {"c": 0.108, "perpendicular to c": 0.101}}}, "measured": ["The measured highest Raman-active phonon that isn't an LO mode is about 127 cm⁻¹, by Raman scattering (quoted by Hase et al., arXiv:1011.3624, 2010).", "Another published value of the highest Raman-active phonon that isn't an LO mode is 122 cm⁻¹, at 300 K, by Raman scattering, on a film (Andrikopoulos et al., arXiv:cond-mat/0602167, 2006).", "A measured frequency includes anharmonicity, which a harmonic one leaves out, and a mode that the measurement doesn't see can lie higher.", "Measured: Debye temperature 166 K (calorimetric, low-temperature limit).", "Measured: Debye temperature 205 K (trigonal, distorted NaCl, calorimetric, three-dimensional Debye fit, 50 K to room temperature).", "Measured: Debye temperature 166 K (calorimetric, from liquid-helium-range heat capacity).", "Measured: heat capacity 12.394 cal/(mol K) (298 K).", "Measured: heat capacity 52 J/(mol K).", "Measured: heat capacity 52.51 J/(mol K) (298 K).", "Measured: highest zone-centre phonon 122 cm⁻¹ (rhombohedral, A1 mode, Raman).", "Measured: highest zone-centre phonon 127 cm⁻¹ (rhombohedral ferroelectric, Raman scattering).", "Measured: standard entropy 45 J/(K·mol of atoms) (298 K).", "Measured: standard entropy 89.2 J/(mol K) (298 K).", "Measured: standard entropy 91.1 J/(mol K), or 45.55 J/(K·mol of atoms) (298 K)."], "ground_state": {"method": "r²SCAN+rVV10", "program": "dft", "energy_above_hull_meV_per_atom": 24, "magnetic_order": "none"}, "notes_on_the_results": {"notes": ["For the interpolation, each force constant, apart from the dipoles' part, which is summed by Ewald's method, is shared among its pair's periodic images, with weights that fall as the seventh power of their distance, and the shares are then adjusted to meet Born and Huang's conditions of rotational invariance and zero stress. That leaves the modes at the superlattice's own wavevectors as they were calculated.", "The zone's boundary is listed only where a wave doubles the cell. The softest mode there has 52% of its kinetic energy on Ge and 48% on Te, and moves the atoms mostly perpendicular to c. Ge moves furthest.", "The spectrum has no gap wider than 6 cm⁻¹.", "The dispersion's lines are in the reciprocal axes of the conventional cell, and run from Γ up to the wave that doubles the primitive cell. A point with * is interpolated, which is least sure for the lowest branches, and can make a real mode imaginary, or an imaginary one real. At ζ = 0 the longitudinal modes have their shift for that direction.", "The remaining notes are on the crystal's structure and ground state.", "The crystal lies 24 meV per atom above another structure of this formula, one from Alexandria in space group R-3m, whose strongest bonds, judged by their lengths, form layers."]}, "run_times": {"this_property": ["r²SCAN+rVV10 single point, 5 runs (2 atoms, 1,024 k-points): 21 to 73 s each on 4 vCPUs (AMD EPYC), summing to 5.2 min.", "r²SCAN+rVV10 single point, 24 runs: from 23 s (4 atoms, 512 k-points) to 70 s (8 atoms, 256 k-points) on 16 vCPUs, summing to 18 min.", "r²SCAN DFPT permittivity and Born charges with their ground state (2 atoms, 9×9×9 k-mesh, 12×12×12 k-mesh for the field's response in a reduced basis): 2.2 min on 4 vCPUs (AMD EPYC).", "phonopy, phonon spectrum and thermal properties from given force constants (2 atoms): 1 s on 4 vCPUs (AMD EPYC).", "phonopy, phonon spectrum and thermal properties from given force constants (2 atoms): 4 s on 1 vCPU (Intel Xeon).", "phonopy, phonon density of states from given force constants (2 atoms): 1 s on 1 vCPU (Intel Xeon).", "phonopy, phonon dispersion from given force constants (2 atoms): 1 s on 1 vCPU (Intel Xeon).", "Together these used 5.2 vCPU-hours."]}}